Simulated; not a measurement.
{"formula": "Fe2RhCl8", "space_group": "Cm", "property": "Bader charges", "method": {"name": "r²SCAN+U+rVV10 (U = 2.5 eV on Fe), with Bader's analysis of the density", "program": "our DFT code", "known_error": "In our tests on over 100 crystals, our DFT code's and VASP's mean charges of an element differed by 0.01 e in the median, and by about 0.3 e at most, in perchlorates, where our DFT code's match a calculation with all the electrons."}, "notes": ["Sites are numbered by element in the order of the structure's list, and are given only where an element's atoms differ by 0.05 e or more.", "A Bader charge is not an oxidation state: in a salt it's usually smaller, and in an alloy it also counts how the atoms share the space.", "Our own script averages the atoms' charges, and gives any maximum of the density on a bond between two like atoms of a non-metal or metalloid to those atoms.", "The remaining notes are on the crystal's structure and ground state.", "In our tests on five chlorides and bromides, the gap in r²SCAN with a U was up to 1.5 eV too narrow.", "r²SCAN+U+rVV10 can choose the wrong magnetic order, or give one to a crystal that really has none.", "With a U, an order of the d orbitals can distort a crystal far more than it really does."], "caution": "The crystal's structure or ground state is in some doubt; see the notes after the results.", "values": {"mean_charges_e": {"Fe": 1.46, "Rh": 1.0, "Cl": -0.49}, "charges_of_unlike_sites_e": {"Fe1": 1.6, "Fe2": 1.32, "Cl1": -0.49, "Cl2": -0.64, "Cl3": -0.5, "Cl4": -0.46, "Cl5": -0.45, "Cl6": -0.47}, "mean_basin_volumes_Å3": {"Fe": 12.0, "Rh": 13.2, "Cl": 29.2}}, "structure": {"cell": {"a": 13.212, "b": 6.887, "c": 5.985, "beta": 90.67}, "sites": [["Fe", "2a", 0, 0, 0], ["Fe", "2a", 0.3186, 0, 0.8626], ["Rh", "2a", 0.1508, 0, 0.4319], ["Cl", "2a", 0.3056, 0, 0.2471], ["Cl", "2a", 0.479, 0, 0.7665], ["Cl", "2a", 0.8428, 0, 0.0888], ["Cl", "2a", 0.9948, 0, 0.6234], ["Cl", "4b", 0.0841, 0.2399, 0.1855], ["Cl", "4b", 0.2177, 0.2341, 0.6716]], "relaxed_in": "r²SCAN+U+rVV10 (U = 2.5 eV on Fe)", "starting_structure": "a calculated one from the Alexandria database"}, "ground_state": {"method": "r²SCAN+U+rVV10", "program": "our DFT code", "energy_above_hull_meV_per_atom": 110, "magnetic_order": "antiferromagnetic", "kind_of_order_is_decided_in_this_method": false}, "notes_on_the_results": {"notes": ["The remaining notes are on the crystal's structure and ground state.", "The crystal's relaxation began in space group C2/m with 11 atoms in the primitive cell, and didn't keep that symmetry.", "The magnetic order is undecided, since the lowest states are too close to rank with confidence."]}, "run_times": {"this_property": ["Our DFT code, r²SCAN+U+rVV10 single point with Bader charges (22 atoms, 120 k-points, spin-polarised): 4.1 min on 16 vCPUs (Intel Xeon)."]}}